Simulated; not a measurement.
{"formula": "C4H6CoO6", "space_group": "P2_1/c", "property": "Bader charges", "method": {"name": "r²SCAN+U+rVV10 (U = 2.3 eV on Co), with Bader's analysis of the density", "program": "our DFT code", "known_error": "In our tests on over 100 crystals, our DFT code's and VASP's mean charges of an element differed by 0.01 e in the median, and by about 0.3 e at most, in perchlorates, where our DFT code's match a calculation with all the electrons."}, "notes": ["Sites are numbered by element in the order of the structure's list, and are given only where an element's atoms differ by 0.05 e or more.", "A Bader charge is not an oxidation state: in a salt it's usually smaller, and in an alloy it also counts how the atoms share the space.", "Our own script averages the atoms' charges, and gives any maximum of the density on a bond between two like atoms of a non-metal or metalloid to those atoms.", "The remaining notes are on the crystal's structure and ground state.", "In our tests on oxides, the gap in r²SCAN with a U missed measured ones by 0.5 eV on average, and was about as often too wide as too narrow.", "r²SCAN+U+rVV10 can choose the wrong magnetic order, or give one to a crystal that really has none."], "caution": "The crystal's structure or ground state is in some doubt; see the notes after the results.", "values": {"mean_charges_e": {"Co": 1.47, "H": 0.28, "C": 1.08, "O": -1.25}, "charges_of_unlike_sites_e": {"H1": 0.07, "H2": 0.12, "H3": 0.65, "C1": 1.71, "C2": 0.46, "O1": -1.28, "O2": -1.26, "O3": -1.2}, "mean_basin_volumes_Å3": {"Co": 9.3, "H": 4.2, "C": 6.3, "O": 14.7}}, "structure": {"cell": {"a": 5.045, "b": 6.822, "c": 9.13, "beta": 109.6}, "sites": [["Co", "2a", 0, 0, 0], ["H", "4e", 0.2199, -0.0061, 0.4122], ["H", "4e", 0.3447, 0.1882, 0.3231], ["H", "4e", 0.473, 0.2032, 0.0675], ["C", "4e", 0.0966, 0.6957, 0.2144], ["C", "4e", 0.203, 0.1512, 0.3871], ["O", "4e", 0.1959, 0.6125, 0.3453], ["O", "4e", 0.2386, 0.6855, 0.6655], ["O", "4e", 0.2709, 0.2401, 0.0282]], "relaxed_in": "r²SCAN+U+rVV10 (U = 2.3 eV on Co)", "starting_structure": "a measured one from the Crystallography Open Database"}, "ground_state": {"method": "r²SCAN+U+rVV10", "program": "our DFT code", "energy_above_hull_meV_per_atom": 152, "magnetic_order": "antiferromagnetic"}, "notes_on_the_results": {"notes": ["The remaining notes are on the crystal's structure and ground state.", "The crystal's relaxation moved far from the starting structure.", "Its volume ends 13% smaller and its cell's b ends 13% shorter than in the measured structure from which it began. The calculation leaves out thermal and zero-point expansion."]}, "run_times": {"this_property": ["Our DFT code, r²SCAN+U+rVV10 single point with Bader charges (34 atoms, 140 k-points, spin-polarised): 63 s on 16 vCPUs (AMD EPYC)."]}}